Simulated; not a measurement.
{"formula": "Cs2Mg3S4", "space_group": "Ibam", "property": "electric field gradients and quadrupole couplings", "method": {"name": "r²SCAN+rVV10", "program": "dft", "known_error": "In our tests on 74 crystals, 83 quadrupole couplings of various elements lay typically 10% from the measured ones, and within 25% four times in five, though small ones can be far off."}, "notes": ["The gradients are for atoms at rest. Vzz is the tensor's principal value of largest size. A coupling is the size of eQVzz/h, for the isotope's tabulated quadrupole moment Q (Stone, IAEA, INDC(NDS)-0833, 2021). A site's number counts its element's sites in the structure's order.", "The remaining notes are on the crystal's structure and ground state.", "The gap in r²SCAN+rVV10 is typically 20 to 30% too narrow, by our tests."], "caution": "Some of these results are doubtful; see the notes after them.", "structure": {"cell": {"a": 6.059, "b": 11.521, "c": 14.206}, "sites": [["Cs", "8j", 0.2331, 0.3816, 0], ["Mg", "4a", 0, 0, 0.25], ["Mg", "8g", 0, 0.2748, 0.25], ["S", "16k", 0.2172, 0.1349, 0.1537]], "relaxed_in": "r²SCAN+rVV10", "starting_structure": "a calculated one from the Open Quantum Materials Database"}, "values": {"sites": {"Cs": {"Vzz_1e21_V_per_m2": 3.41, "asymmetry": 0.06, "isotope": "133Cs", "quadrupole_coupling_size_MHz": 0.283, "highest_NQR_line_MHz": 0.061}, "Mg1": {"Vzz_1e21_V_per_m2": -0.73, "asymmetry": 0.12, "Vzz_axis": "along b", "isotope": "25Mg", "quadrupole_coupling_size_MHz": 3.51, "highest_NQR_line_MHz": 1.05}, "Mg2": {"Vzz_1e21_V_per_m2": -1.24, "asymmetry": 0.3, "Vzz_axis": "at 27° to its shortest bond (to S)", "isotope": "25Mg", "quadrupole_coupling_size_MHz": 5.97, "highest_NQR_line_MHz": 1.76}, "S": {"Vzz_1e21_V_per_m2": -1.18, "asymmetry": 0.9, "isotope": "33S", "quadrupole_coupling_size_MHz": 1.97, "highest_NQR_line_MHz": 1.11}}}, "ground_state": {"method": "r²SCAN+rVV10", "program": "dft", "energy_above_hull_meV_per_atom": 0, "magnetic_order": "none"}, "notes_on_the_results": {"notes": ["Where the asymmetry is near 1, Vzz's sign and axis say little."]}, "run_times": {"this_property": ["r²SCAN+rVV10 single point with electric field gradients (18 atoms, 80 k-points): 8 s on 16 vCPUs (AMD EPYC)."]}}